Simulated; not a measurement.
{"formula": "CoF2", "space_group": "Pbcn", "property": "relaxed structure and formation energy", "method": {"name": "r²SCAN+U (U = 2.3 eV on Co)", "program": "dft", "known_error": "On oxides and halides with a U in our tests, it missed measured formation enthalpies by 0.03 eV per atom and volumes by 1% on average. Its competing phases and elements may have used any of our builds. Put on one zero, their energies agreed within 0.13 meV per atom in nine of ten, but about one magnetic run in fifty ended in another state."}, "notes": ["A learned potential took the relaxation's first steps, and DFT finished it. No distortion of lower symmetry was looked for, except any that an order of spins or orbitals brings, so the crystal may be unstable against one.", "The hull is built from a list of measured and predicted phases of these elements, in the same method. Most of those were relaxed by a learned potential and then loosely by DFT, which in a few left the potential's cell as it was.", "The energies of the metals with a U, and of O₂, F₂ and Cl₂, each have a shift that is fitted to measured formation enthalpies.", "In our tests on fluorides of Cr and Co, the method favoured the metal's higher valence by about 0.2 eV per metal atom, which bears on the energy above the hull.", "The formation energy is relative to Co's fitted energy and F₂'s fitted energy.", "In our tests on five chlorides and bromides, the gap in r²SCAN with a U was up to 1.5 eV too narrow. We have tested no fluoride, whose gap may be several eV too narrow.", "r²SCAN+U can choose the wrong magnetic order, or give one to a crystal that really has none."], "caution": "Some of these results are doubtful; see the notes after them.", "values": {"formation_energy_eV_per_atom": -2.35, "energy_above_hull_meV_per_atom": 14, "band_gap_eV": 3.8, "gap_is_direct": false, "least_direct_gap_eV": 3.88, "density_g_per_cm3": 4.65, "volume_Å3_per_atom": 11.55, "magnetic_order": "antiferromagnetic", "kind_of_order_is_decided_in_this_method": true, "net_moment_μB_per_formula_unit": 0.0, "dimensions_of_bonding": 3, "is_polar": false, "nearest_neighbours_Å": {"Co–F": 2.03}, "neighbours": {"Co": "6 F (2 at 2.03, 2 at 2.05 and 2 at 2.06 Å) [CoF₆ octahedron, angles 81 to 97°]", "F": "3 Co (1 at 2.03, 1 at 2.05 and 1 at 2.06 Å)"}, "shortest_distances_of_other_pairs_Å": {"Co–Co": 3.13}, "lowest_mixture_of_other_formulas": [{"formula": "Co2F5", "space_group": "Fdd2", "share_of_atoms": 0.933, "formation_energy_eV_per_atom": -2.141, "structure_is_from": "OQMD"}, {"formula": "Co", "share_of_atoms": 0.067}], "energy_above_that_mixture_meV_per_atom": -352}, "measured": ["Measured on CoF2 (tetragonal, P42/mnm): density 4.46 g/cm³.", "Measured on CoF2 (P42/mnm): formation enthalpy -159 kcal/mol (single crystal, 298 K).", "Measured on CoF2 (P42/mnm): formation enthalpy -692 kJ/mol (single crystal, 298 K).", "Measured on CoF2 (P42/mnm): formation enthalpy -692 kJ/mol, or -2.391 eV/atom (single crystal, 298 K).", "Measured on CoF2 (P42/mnm): volume 11.68 Å³/atom (293 K, diffraction).", "Measured on CoF2 (P42/mnm): volume 11.68 Å³/atom (diffraction).", "Measured on CoF2 (P42/mnm): volume 11.69 Å³/atom (diffraction)."], "structure": {"cell": {"a": 4.527, "b": 5.775, "c": 5.301}, "sites": [["Co", "4c", 0, 0.1446, 0.25], ["F", "8d", 0.2316, 0.1199, 0.5829]], "relaxed_in": "r²SCAN+U (U = 2.3 eV on Co)", "before_relaxation": {"source": "a calculated one from the Alexandria database", "space_group": "Pbcn", "cell": {"a": 4.622, "b": 5.816, "c": 5.339}, "sites": [["Co", "4c", 0, 0.1466, 0.25], ["F", "8d", 0.2302, 0.1193, 0.583]]}}, "notes_on_the_results": {"notes": ["Through its 6 F, Co shares edges with 2 Co, and corners with 8 Co (Co–F–Co 128 to 129°).", "The crystal lies 14 meV per atom above another structure of this formula, a measured one (COD 2103614) in space group P4_2/mnm. That structure has a formation energy of −2.363 eV per atom and 11.7 Å³ per atom, and is listed with 6 atoms in its primitive cell. On its own mesh of k-points, that structure's gap is 3.8 eV in r²SCAN+U (a full calculation may find another magnetic order, and a gap that differs by about 1 eV).", "The lowest calculated mixture of competing phases rests on the fitted energy of Co, with which that metal's compounds are usually off by 0.1 eV for each of its atoms, and seldom by over 0.3. Alloys and other metal-rich compounds of Co are left out in r²SCAN+U, and one of them might lower the mixture.", "Occupations of the d shells' natural orbitals, out of 1 for each spin, with U = 2.3 eV on Co: Co, majority 1.00 × 5 and minority 1.00 × 2, 0.09, 0.08, 0.03.", "The electrons with a U may settle in several states, and this is the lowest that a search found in this cell.", "The band gap is indirect, from a point near k = (0.4, 0.5, 0.18) to Γ. The least direct gap lies at a point near k = (0.34, 0.5, 0.1). Here k is in the reciprocal axes of the conventional cell."]}, "run_times": {"relaxation_and_ground_state": ["The learned potential PET-OMat, first guess at the structure, which DFT may not use (12 atoms): 13 s on 4 vCPUs (AMD EPYC).", "r²SCAN+U single point, 22 runs: from 6 s (12 atoms, 72 k-points, light settings) to 25 s (24 atoms, 36 k-points, spin-polarised, light settings) on 4 vCPUs (AMD EPYC), summing to 4.8 min.", "r²SCAN+U single point, 5 runs (spin-polarised): from 8 s (24 atoms, 45 k-points, light settings) to 14 s (12 atoms, 256 k-points) on 16 vCPUs (AMD EPYC), summing to 53 s.", "r²SCAN+U search for the lowest filling of the orbitals, 2 runs (12 atoms, 24 k-points, spin-polarised, light settings): 13 to 93 s each on 4 vCPUs (AMD EPYC).", "r²SCAN+U relaxation, 2 runs (12 atoms, spin-polarised, 5 steps): 11 s (72 k-points) and 20 s (256 k-points) on 16 vCPUs (AMD EPYC).", "r²SCAN+U single point with band energies, 3 runs (12 atoms, 256 k-points, spin-polarised): from 12 s (bands at 54 k-points) to 16 s (bands at 122 k-points) on 16 vCPUs (AMD EPYC), summing to 41 s.", "Together these used 60 vCPU-minutes."]}}